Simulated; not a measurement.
{"formula": "KGa3Br8", "space_group": "C2/m", "property": "relaxed structure and formation energy", "method": {"name": "r²SCAN+rVV10", "program": "dft"}, "notes": ["The hull is built from a list of measured and predicted phases of these elements, in the same method. Most of those were relaxed by a learned potential and then loosely by DFT, which in a few left the potential's cell as it was.", "A label such as Ga1 counts that element's sites, in the structure's order.", "The formation energy is relative to bcc K, α-Ga and solid Br₂.", "Our list of phases has no other structure of this formula, so none was compared.", "The gap of a halide in r²SCAN+rVV10 is typically 25 to 35% too narrow, by our tests."], "caution": "Some of these results are doubtful; see the notes after them.", "values": {"formation_energy_eV_per_atom": -1.047, "energy_above_hull_meV_per_atom": 48, "cohesive_energy_eV_per_atom": 2.87, "band_gap_eV": 3.42, "gap_is_direct": false, "least_direct_gap_eV": 3.46, "density_g_per_cm3": 3.59, "volume_Å3_per_atom": 34.25, "magnetic_order": "none", "dimensions_of_bonding": 3, "is_polar": false, "nearest_neighbours_Å": {"Ga–Br": 2.32, "K–Br": 3.32}, "neighbours": {"K": "6 Br (4 at 3.32 and 2 at 3.41 Å)", "Ga1": "6 Br (2 at 3.15 and 4 at 3.16 Å)", "Ga2": "4 Br (1 at 2.32, 1 at 2.33 and 2 at 2.35 Å) [GaBr₄ tetrahedron, angles 107 to 119°]", "Br1": "2 Ga at 2.32 and 3.15 Å (130° apart)", "Br2": "1 Ga at 2.33 Å and 1 K at 3.41 Å", "Br3": "2 Ga at 2.35 and 3.16 Å and 1 K at 3.32 Å"}, "lowest_mixture_of_other_formulas": [{"formula": "GaBr2", "space_group": "C2/m", "share_of_atoms": 0.5, "formation_energy_eV_per_atom": -0.838, "structure_is_from": "Alexandria"}, {"formula": "KGaBr4", "space_group": "R3c", "share_of_atoms": 0.5, "formation_energy_eV_per_atom": -1.351, "structure_is_from": "the Materials Project"}], "energy_above_that_mixture_meV_per_atom": 48}, "structure": {"cell": {"a": 10.529, "b": 7.582, "c": 10.308, "beta": 92.72}, "sites": [["K", "2a", 0, 0, 0], ["Ga", "2c", 0, 0, 0.5], ["Ga", "4i", 0.4188, 0, 0.7421], ["Br", "4i", 0.2974, 0, 0.5476], ["Br", "4i", 0.3151, 0, 0.937], ["Br", "8j", 0.0503, 0.2493, 0.743]], "relaxed_in": "r²SCAN+rVV10", "before_relaxation": {"source": "a calculated one from the Alexandria database", "space_group": "C2/m", "cell": {"a": 11.603, "b": 7.92, "c": 10.393, "beta": 92.59}, "sites": [["K", "2a", 0, 0, 0], ["Ga", "2c", 0, 0, 0.5], ["Ga", "4i", 0.387, 0, 0.74], ["Br", "4i", 0.269, 0, 0.5503], ["Br", "4i", 0.2927, 0, 0.9355], ["Br", "8j", 0.01, 0.2577, 0.7374]]}}, "notes_on_the_results": {"notes": ["DFT reaches this structure both by itself and after a learned potential has taken the relaxation's first steps. No distortion of lower symmetry was looked for, except any that an order of spins or orbitals brings, so the crystal may be unstable against one.", "The crystal's relaxation moved far from the starting structure.", "Through its 6 Br, Ga1 shares corners with 6 Ga (Ga–Br–Ga 114 to 130°). Through its 4 Br, Ga2 shares corners with 3 Ga (Ga–Br–Ga 114 to 130°). That count leaves out K.", "No moments survive from a start with parallel spins.", "The band gap is indirect, from a point near k = (0.08, 0.25, 0.42) to a point near k = (0.27, 0, 0.13). At their nearest, the two edges' k-points lie 0.29 Å⁻¹ apart. The least direct gap lies at a point near k = (0.25, 0, 0.25). Here k is in the reciprocal axes of the conventional cell."], "on_the_method": {"known_error": "On compounds with a large volume per atom in our tests, it missed measured formation enthalpies by 0.06 eV per atom and volumes by 1.7% on average. Its competing phases and elements may have used any of our builds. Put on one zero, their energies agreed within 0.13 meV per atom in nine of ten, but about one magnetic run in fifty ended in another state."}}, "run_times": {"relaxation_and_ground_state": ["The learned potential PET-MAD, first guess at the structure, which DFT may not use (12 atoms): 14 s on 4 vCPUs (Intel Xeon).", "r²SCAN+rVV10 single point, 2 runs (12 atoms, spin-polarised): 24 s (24 k-points) and 25 s (30 k-points) on 4 vCPUs (Intel Xeon).", "r²SCAN+rVV10 relaxation, 4 runs (12 atoms): from 7 s (18 k-points, 4 steps) to 29 s (30 k-points, 8 steps) on 16 vCPUs (Intel Xeon), summing to 56 s.", "r²SCAN+rVV10 single point with band energies, 2 runs (12 atoms, 30 k-points): 6 s (bands at 20 k-points) and 10 s (bands at 43 k-points) on 16 vCPUs (Intel Xeon).", "r²SCAN+rVV10 single point with band energies (12 atoms, 30 k-points, bands at 10 k-points): 15 s on 4 vCPUs (Intel Xeon).", "Together these used 24 vCPU-minutes."]}}